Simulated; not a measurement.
{"formula": "Ti3CoZn", "space_group": "P2_1/m", "property": "relaxed structure and formation energy", "method": {"name": "r²SCAN", "program": "dft", "known_error": "On magnetic metals in our tests, it missed measured formation enthalpies by 0.08 eV per atom and volumes by 2% on average. Its competing phases and elements may have used any of our builds. Put on one zero, their energies agreed within 0.13 meV per atom in nine of ten, but about one magnetic run in fifty ended in another state."}, "notes": ["A learned potential took the relaxation's first steps, and DFT finished it. No distortion of lower symmetry was looked for, except any that an order of spins or orbitals brings, so the crystal may be unstable against one.", "The hull is built from a list of measured and predicted phases of these elements, in the same method. Most of those were relaxed by a learned potential and then loosely by DFT, which in a few left the potential's cell as it was.", "In our tests the cohesive energies of 22 transition metals missed by 0.4 eV per atom on average, and a compound carries its elements' errors in proportion.", "The states at the Fermi level are averaged over about 0.1 eV.", "A label such as Ti1 counts that element's sites, in the structure's order.", "The formation energy is relative to ω-Ti (lower in r²SCAN than its usual form), ferromagnetic fcc Co (lower in r²SCAN than its usual form) and hcp Zn.", "Our list of phases has no other structure of this formula, so none was compared.", "r²SCAN puts the magnetic metals Cr, Fe and Co too low in energy beside many of their compounds, so one that has been made can seem unstable, most of all where that element is among its competing phases. In our tests, the formation energies of CoSb, Co₂P, Zr₂Co, HfCo₂, FeGe, FeSi and Cr₃Si lay about 0.1 to 0.2 eV per atom above measured ones, but those of Pt's alloys with Cr or Fe (CrPt₃, FePt, FePt₃ and Fe₃Pt) lay about as far below.", "r²SCAN can give a metal moments that are too large, or that the real one lacks, and can choose the wrong order."], "structure": {"cell": {"a": 6.526, "b": 3.005, "c": 7.949, "beta": 101.27}, "sites": [["Ti", "2e", 0.1349, 0.25, 0.1323], ["Ti", "2e", 0.6709, 0.25, 0.0894], ["Ti", "2e", 0.8002, 0.25, 0.4953], ["Co", "2e", 0.1081, 0.25, 0.7202], ["Zn", "2e", 0.5239, 0.25, 0.7085]], "relaxed_in": "r²SCAN", "before_relaxation": {"source": "a calculated one from the Alexandria database", "space_group": "P2_1/m", "cell": {"a": 6.598, "b": 3.041, "c": 7.891, "beta": 101.2}, "sites": [["Ti", "2e", 0.1329, 0.25, 0.1332], ["Ti", "2e", 0.6709, 0.25, 0.0878], ["Ti", "2e", 0.8042, 0.25, 0.4942], ["Co", "2e", 0.1104, 0.25, 0.7222], ["Zn", "2e", 0.5251, 0.25, 0.7056]]}}, "values": {"formation_energy_eV_per_atom": -0.139, "energy_above_hull_meV_per_atom": 134, "cohesive_energy_eV_per_atom": 4.19, "band_gap_eV": 0.0, "states_at_fermi_level_per_eV_per_atom": 0.63, "unenhanced_sommerfeld_coefficient_mJ_per_K2_per_mol_of_atoms": 1.47, "density_g_per_cm3": 5.82, "volume_Å3_per_atom": 15.29, "magnetic_order": "antiferromagnetic", "kind_of_order_is_decided_in_this_method": true, "net_moment_μB_per_formula_unit": 0.0, "dimensions_of_bonding": 3, "is_polar": false, "nearest_neighbours_Å": {"Ti–Co": 2.4, "Ti–Zn": 2.69}, "neighbours": {"Ti1": "2 Co at 2.62 Å, 2 Zn at 2.78 Å and 9 Ti at 2.80 to 3.27 Å [1 more Co at 3.25 Å]", "Ti2": "2 Co at 2.40 Å (77° apart), 3 Zn (2 at 2.69 and 1 at 2.99 Å) and 8 Ti at 2.80 to 3.17 Å", "Ti3": "3 Co (1 at 2.41 and 2 at 2.44 Å), 3 Zn (1 at 2.70 and 2 at 2.83 Å) and 7 Ti at 3.00 to 3.27 Å", "Co": "7 Ti at 2.40 to 2.62 Å and 1 Zn at 2.73 Å", "Zn": "8 Ti at 2.69 to 2.99 Å, 1 Co at 2.73 Å and 2 Zn at 3.01 Å"}, "shortest_distances_of_other_pairs_Å": {"Co–Co": 3.01}, "lowest_mixture_of_other_formulas": [{"formula": "Ti4CoZn", "space_group": "P4/mmm", "share_of_atoms": 0.6, "formation_energy_eV_per_atom": -0.23, "structure_is_from": "OQMD"}, {"formula": "TiCo", "space_group": "Pm-3m", "share_of_atoms": 0.2, "formation_energy_eV_per_atom": -0.408, "structure_is_from": "the Materials Project"}, {"formula": "TiZn", "space_group": "P4/mmm", "share_of_atoms": 0.2, "formation_energy_eV_per_atom": -0.263, "structure_is_by_analogy": true}], "energy_above_that_mixture_meV_per_atom": 134}, "run_times": {"relaxation_and_ground_state": ["The learned potential PET-OMat, first guess at the structure, which DFT may not use (10 atoms): 9 s on 4 vCPUs (Intel Xeon).", "r²SCAN single point, 2 runs (10 atoms): 26 s (270 k-points, light settings) and 32 s (60 k-points, spin-polarised) on 4 vCPUs (Intel Xeon).", "r²SCAN single point, 15 runs (spin-polarised): from 11 s (10 atoms, 270 k-points, light settings) to 57 s (20 atoms, 140 k-points, light settings) on 16 vCPUs, summing to 6.6 min.", "r²SCAN relaxation (10 atoms, 240 k-points, spin-polarised, 8 steps): 27 s on 16 vCPUs (AMD EPYC).", "r²SCAN single point, 3 runs (spin-polarised, light settings): from 1.9 min (20 atoms, 135 k-points) to 5.8 min (20 atoms, 150 k-points) on 16 vCPUs, summing to 13 min.", "r²SCAN single point with band energies (20 atoms, 300 k-points, bands at 222 k-points, spin-polarised): 54 s on 16 vCPUs (AMD EPYC).", "Together these used 5.7 vCPU-hours."]}}